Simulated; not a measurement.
{"series": "X–H + H on an anion → bare X + H₂, in a cell of charge +1 (X is the site's own atom), at the dangling bond that H154 leaves in a stack of Si₃N₄ on the polar faces of Al₀.₂₅Ga₀.₇₅N, and in stacks of the same bonding, by the channel's share of Al", "what_changes": "the channel's share of Al", "about": "These values are gathered from the members' own records, and the series may have further members that aren't given here. A pair of members is compared in the methods that have both. The methods disagree on it if two put it in opposite orders, each by more than any stated margin, and it's otherwise too close to tell if one is within that margin. Signs are counted likewise. A percentage is null where the mean size is within the margin. Agreement between methods doesn't show that they're right.", "quantities": [{"quantity": "the barrier from the start, in eV", "methods_and_checks": [{"for": ["0%: a dangling bond on N, backed by two Si and one Ga, with GaN"], "about": "Plane-wave PAW DFT, with waves that fade out about a cutoff of 510 eV and end at 561, the one k-point (¼, ¼, ¼) and 0.01 eV of Gaussian smearing. A learned potential proposed each route, and r²SCAN and HSE06 each relaxed its ends and its elastic band, unless a member's note says otherwise. The other hybrids are single points on HSE06's path, and the other functionals on r²SCAN's. Each member has its own lowest route, so the partner atoms can differ, as well as what the series changes. A route has a start and an end. Each is this route's own local minimum, with the reactants or the products side by side, and their lowest form can lie well under it. A site alone was relaxed once from the clean stack's structure, with no search for lower forms. Against 10 measured activation energies of H₂'s reaction with dangling bonds and of the H's loss, with zero-point terms, HSE06 was 0.35 eV off on average (16% of their size). That missed our marks, but beat predicting no change between like cases. The others' mean misses were: HISS 0.36 eV (17%), r²SCAN 0.39 eV (18%). At the Si and Ge of a channel, its barriers counted from H₂ in the gas were on average 0.33 eV too low (21%), and its energies to free an H atom 0.48 eV too high (18%). Some of the measured barriers count from H₂ dissolved in the oxide, which could move that first error by 0.1 eV (6%) either way. Those are all in Si, SiGe, SiC or SiO₂, and no other material's, passivant's or step's energy was checked. For Si₃N₄ on the polar faces of GaN, the HSE06 barrier for holes from amorphous Si₃N₄ into GaN, at its (0001) face, is 0.10 eV (23%) over the median of 4 laboratories' measurements, which span 1.6 eV. For Si₃N₄ on the polar faces of GaN, the HSE06 barrier for holes from GaN into amorphous Si₃N₄, at its (000-1) face, is 0.51 eV (11% of the latter layer's calculated gap) under the median of 2 laboratories' measurements. At the nitride's K centre (a dangling bond on Si with three N behind it), HSE06 had the neutral's spin on that Si, as measured, at 6 of 6 sites, and the measured negative U at 2 of 6 sites (with no value at 1). The mean of its two levels was 1.22 eV too low (27% of the gap). This is no independent check. "}, {"for": ["25%: a dangling bond on N, backed by two Si and one Al, with Al₀.₂₅Ga₀.₇₅N"], "about": "Plane-wave PAW DFT, with waves that fade out about a cutoff of 510 eV and end at 561, the one k-point (¼, ¼, ¼) and 0.01 eV of Gaussian smearing. A learned potential proposed each route, and r²SCAN and HSE06 each relaxed its ends and its elastic band, unless a member's note says otherwise. The other hybrids are single points on HSE06's path, and the other functionals on r²SCAN's. Each member has its own lowest route, so the partner atoms can differ, as well as what the series changes. A route has a start and an end. Each is this route's own local minimum, with the reactants or the products side by side, and their lowest form can lie well under it. A site alone was relaxed once from the clean stack's structure, with no search for lower forms. Against 10 measured activation energies of H₂'s reaction with dangling bonds and of the H's loss, with zero-point terms, HSE06 was 0.35 eV off on average (16% of their size). That missed our marks, but beat predicting no change between like cases. The others' mean misses were: HISS 0.36 eV (17%), r²SCAN 0.39 eV (18%). At the Si and Ge of a channel, its barriers counted from H₂ in the gas were on average 0.33 eV too low (21%), and its energies to free an H atom 0.48 eV too high (18%). Some of the measured barriers count from H₂ dissolved in the oxide, which could move that first error by 0.1 eV (6%) either way. Those are all in Si, SiGe, SiC or SiO₂, and no other material's, passivant's or step's energy was checked. For Si₃N₄ on the polar faces of Al₀.₂₅Ga₀.₇₅N, the HSE06 barrier for holes from Al₀.₂₅Ga₀.₇₅N into amorphous Si₃N₄, at its (0001) face, is 0.83 eV (19% of the latter layer's calculated gap) under one laboratory's measurement. For Si₃N₄ on the polar faces of Al₀.₂₅Ga₀.₇₅N, the HSE06 barrier for electrons from Al₀.₂₅Ga₀.₇₅N into amorphous Si₃N₄, at its (0001) face, is 0.70 eV (94%) over one laboratory's measurement. At the nitride's K centre (a dangling bond on Si with three N behind it), HSE06 had the neutral's spin on that Si, as measured, at 6 of 6 sites, and the measured negative U at 2 of 6 sites (with no value at 1). The mean of its two levels was 1.22 eV too low (27% of the gap). This is no independent check. "}], "members": [{"member": "0%: a dangling bond on N, backed by two Si and one Ga, with GaN", "note": "In HSE06 the step between the relaxed ends differs from its name, as H160–Si201 also forms. In HSE06 the end lies under 0.03 eV below the top, and so is hardly a minimum. In HSE06 the path from the end has to climb at least 0.48 eV out of a well past the top, which is more than its barrier. So no rate is given that way. In HSE06 the path passes a well of at least 0.48 eV, so it is more than one step, and only one of its tops was climbed. In r²SCAN the path from the end has to climb at least 1.03 eV out of a well past the top, which is more than its barrier. So no rate is given that way. In r²SCAN the path passes a well of at least 1.03 eV, so it is more than one step, and only one of its tops was climbed. The two paths differ in whether H160–Si201 changes, so some of the functionals' spread may come from that.", "HSE06": 5.26, "HISS": 5.92, "r²SCAN": 4.36}, {"member": "25%: a dangling bond on N, backed by two Si and one Al, with Al₀.₂₅Ga₀.₇₅N", "note": "In HSE06 and r²SCAN the program warned that an end may lie above its minimum, which would make the barrier from it too low. In HSE06 and r²SCAN the end lies under 0.03 eV below the top, and so is hardly a minimum. In HSE06 the path from the end has to climb at least 1.31 eV out of a well past the top, which is more than its barrier. So no rate is given that way. In HSE06 the path passes a well of at least 1.31 eV, so it is more than one step, and only one of its tops was climbed. In r²SCAN the path from the end has to climb at least 1.14 eV out of a well past the top, which is more than its barrier. So no rate is given that way. In r²SCAN the path passes a well of at least 1.14 eV, so it is more than one step, and only one of its tops was climbed.", "HSE06": 4.98, "HISS": 5.55, "r²SCAN": 4.17}], "agreement": {"margin": 0.05, "all methods": {"on_each_member's_sign": {"agree": 2, "disagree": 0}, "on_each_pair's_order": {"agree": 1, "disagree": 0}}, "HISS against HSE06": {"on_each_member's_sign": {"agree": 2, "disagree": 0}, "on_each_pair's_order": {"agree": 1, "disagree": 0}, "mean_difference": 0.615, "mean_absolute_difference_as_percent_of_the_mean_size": 12.0, "mean_absolute_difference_in_changes_between_members_as_percent_of_their_mean_size": 32.1}, "r²SCAN against HSE06": {"on_each_member's_sign": {"agree": 2, "disagree": 0}, "on_each_pair's_order": {"agree": 1, "disagree": 0}, "mean_difference": -0.855, "mean_absolute_difference_as_percent_of_the_mean_size": 16.7, "mean_absolute_difference_in_changes_between_members_as_percent_of_their_mean_size": 32.1}}}, {"quantity": "the reverse barrier, in eV", "methods_and_checks": [{"for": ["0%: a dangling bond on N, backed by two Si and one Ga, with GaN"], "about": "Plane-wave PAW DFT, with waves that fade out about a cutoff of 510 eV and end at 561, the one k-point (¼, ¼, ¼) and 0.01 eV of Gaussian smearing. A learned potential proposed each route, and r²SCAN and HSE06 each relaxed its ends and its elastic band, unless a member's note says otherwise. The other hybrids are single points on HSE06's path, and the other functionals on r²SCAN's. Each member has its own lowest route, so the partner atoms can differ, as well as what the series changes. A route has a start and an end. Each is this route's own local minimum, with the reactants or the products side by side, and their lowest form can lie well under it. A site alone was relaxed once from the clean stack's structure, with no search for lower forms. Against 10 measured activation energies of H₂'s reaction with dangling bonds and of the H's loss, with zero-point terms, HSE06 was 0.35 eV off on average (16% of their size). That missed our marks, but beat predicting no change between like cases. The others' mean misses were: HISS 0.36 eV (17%), r²SCAN 0.39 eV (18%). At the Si and Ge of a channel, its barriers counted from H₂ in the gas were on average 0.33 eV too low (21%), and its energies to free an H atom 0.48 eV too high (18%). Some of the measured barriers count from H₂ dissolved in the oxide, which could move that first error by 0.1 eV (6%) either way. Those are all in Si, SiGe, SiC or SiO₂, and no other material's, passivant's or step's energy was checked. For Si₃N₄ on the polar faces of GaN, the HSE06 barrier for holes from amorphous Si₃N₄ into GaN, at its (0001) face, is 0.10 eV (23%) over the median of 4 laboratories' measurements, which span 1.6 eV. For Si₃N₄ on the polar faces of GaN, the HSE06 barrier for holes from GaN into amorphous Si₃N₄, at its (000-1) face, is 0.51 eV (11% of the latter layer's calculated gap) under the median of 2 laboratories' measurements. At the nitride's K centre (a dangling bond on Si with three N behind it), HSE06 had the neutral's spin on that Si, as measured, at 6 of 6 sites, and the measured negative U at 2 of 6 sites (with no value at 1). The mean of its two levels was 1.22 eV too low (27% of the gap). This is no independent check. "}, {"for": ["25%: a dangling bond on N, backed by two Si and one Al, with Al₀.₂₅Ga₀.₇₅N"], "about": "Plane-wave PAW DFT, with waves that fade out about a cutoff of 510 eV and end at 561, the one k-point (¼, ¼, ¼) and 0.01 eV of Gaussian smearing. A learned potential proposed each route, and r²SCAN and HSE06 each relaxed its ends and its elastic band, unless a member's note says otherwise. The other hybrids are single points on HSE06's path, and the other functionals on r²SCAN's. Each member has its own lowest route, so the partner atoms can differ, as well as what the series changes. A route has a start and an end. Each is this route's own local minimum, with the reactants or the products side by side, and their lowest form can lie well under it. A site alone was relaxed once from the clean stack's structure, with no search for lower forms. Against 10 measured activation energies of H₂'s reaction with dangling bonds and of the H's loss, with zero-point terms, HSE06 was 0.35 eV off on average (16% of their size). That missed our marks, but beat predicting no change between like cases. The others' mean misses were: HISS 0.36 eV (17%), r²SCAN 0.39 eV (18%). At the Si and Ge of a channel, its barriers counted from H₂ in the gas were on average 0.33 eV too low (21%), and its energies to free an H atom 0.48 eV too high (18%). Some of the measured barriers count from H₂ dissolved in the oxide, which could move that first error by 0.1 eV (6%) either way. Those are all in Si, SiGe, SiC or SiO₂, and no other material's, passivant's or step's energy was checked. For Si₃N₄ on the polar faces of Al₀.₂₅Ga₀.₇₅N, the HSE06 barrier for holes from Al₀.₂₅Ga₀.₇₅N into amorphous Si₃N₄, at its (0001) face, is 0.83 eV (19% of the latter layer's calculated gap) under one laboratory's measurement. For Si₃N₄ on the polar faces of Al₀.₂₅Ga₀.₇₅N, the HSE06 barrier for electrons from Al₀.₂₅Ga₀.₇₅N into amorphous Si₃N₄, at its (0001) face, is 0.70 eV (94%) over one laboratory's measurement. At the nitride's K centre (a dangling bond on Si with three N behind it), HSE06 had the neutral's spin on that Si, as measured, at 6 of 6 sites, and the measured negative U at 2 of 6 sites (with no value at 1). The mean of its two levels was 1.22 eV too low (27% of the gap). This is no independent check. "}], "members": [{"member": "0%: a dangling bond on N, backed by two Si and one Ga, with GaN", "note": "In HSE06 the step between the relaxed ends differs from its name, as H160–Si201 also forms. In HSE06 the end lies under 0.03 eV below the top, and so is hardly a minimum. In HSE06 the path from the end has to climb at least 0.48 eV out of a well past the top, which is more than its barrier. So no rate is given that way. In HSE06 the path passes a well of at least 0.48 eV, so it is more than one step, and only one of its tops was climbed. In r²SCAN the path from the end has to climb at least 1.03 eV out of a well past the top, which is more than its barrier. So no rate is given that way. In r²SCAN the path passes a well of at least 1.03 eV, so it is more than one step, and only one of its tops was climbed. The two paths differ in whether H160–Si201 changes, so some of the functionals' spread may come from that.", "HSE06": 0.0, "HISS": 0.0, "r²SCAN": 0.0}, {"member": "25%: a dangling bond on N, backed by two Si and one Al, with Al₀.₂₅Ga₀.₇₅N", "note": "In HSE06 and r²SCAN the program warned that an end may lie above its minimum, which would make the barrier from it too low. In HSE06 and r²SCAN the end lies under 0.03 eV below the top, and so is hardly a minimum. In HSE06 the path from the end has to climb at least 1.31 eV out of a well past the top, which is more than its barrier. So no rate is given that way. In HSE06 the path passes a well of at least 1.31 eV, so it is more than one step, and only one of its tops was climbed. In r²SCAN the path from the end has to climb at least 1.14 eV out of a well past the top, which is more than its barrier. So no rate is given that way. In r²SCAN the path passes a well of at least 1.14 eV, so it is more than one step, and only one of its tops was climbed.", "HSE06": 0.03, "HISS": 0.06, "r²SCAN": 0.0}], "agreement": {"margin": 0.05, "all methods": {"on_each_member's_sign": {"agree": 0, "disagree": 0, "too_close_to_tell": 2}, "on_each_pair's_order": {"agree": 0, "disagree": 0, "too_close_to_tell": 1}}, "HISS against HSE06": {"on_each_member's_sign": {"agree": 0, "disagree": 0, "too_close_to_tell": 2}, "on_each_pair's_order": {"agree": 0, "disagree": 0, "too_close_to_tell": 1}, "mean_difference": 0.015, "mean_absolute_difference_as_percent_of_the_mean_size": null, "mean_absolute_difference_in_changes_between_members_as_percent_of_their_mean_size": null}, "r²SCAN against HSE06": {"on_each_member's_sign": {"agree": 0, "disagree": 0, "too_close_to_tell": 2}, "on_each_pair's_order": {"agree": 0, "disagree": 0, "too_close_to_tell": 1}, "mean_difference": -0.015, "mean_absolute_difference_as_percent_of_the_mean_size": null, "mean_absolute_difference_in_changes_between_members_as_percent_of_their_mean_size": null}}}, {"quantity": "the reaction energy, in eV", "methods_and_checks": [{"for": ["0%: a dangling bond on N, backed by two Si and one Ga, with GaN"], "about": "Plane-wave PAW DFT, with waves that fade out about a cutoff of 510 eV and end at 561, the one k-point (¼, ¼, ¼) and 0.01 eV of Gaussian smearing. A learned potential proposed each route, and r²SCAN and HSE06 each relaxed its ends and its elastic band, unless a member's note says otherwise. The other hybrids are single points on HSE06's path, and the other functionals on r²SCAN's. Each member has its own lowest route, so the partner atoms can differ, as well as what the series changes. A route has a start and an end. Each is this route's own local minimum, with the reactants or the products side by side, and their lowest form can lie well under it. A site alone was relaxed once from the clean stack's structure, with no search for lower forms. Against 10 measured activation energies of H₂'s reaction with dangling bonds and of the H's loss, with zero-point terms, HSE06 was 0.35 eV off on average (16% of their size). That missed our marks, but beat predicting no change between like cases. The others' mean misses were: HISS 0.36 eV (17%), r²SCAN 0.39 eV (18%). At the Si and Ge of a channel, its barriers counted from H₂ in the gas were on average 0.33 eV too low (21%), and its energies to free an H atom 0.48 eV too high (18%). Some of the measured barriers count from H₂ dissolved in the oxide, which could move that first error by 0.1 eV (6%) either way. Those are all in Si, SiGe, SiC or SiO₂, and no other material's, passivant's or step's energy was checked. For Si₃N₄ on the polar faces of GaN, the HSE06 barrier for holes from amorphous Si₃N₄ into GaN, at its (0001) face, is 0.10 eV (23%) over the median of 4 laboratories' measurements, which span 1.6 eV. For Si₃N₄ on the polar faces of GaN, the HSE06 barrier for holes from GaN into amorphous Si₃N₄, at its (000-1) face, is 0.51 eV (11% of the latter layer's calculated gap) under the median of 2 laboratories' measurements. At the nitride's K centre (a dangling bond on Si with three N behind it), HSE06 had the neutral's spin on that Si, as measured, at 6 of 6 sites, and the measured negative U at 2 of 6 sites (with no value at 1). The mean of its two levels was 1.22 eV too low (27% of the gap). This is no independent check. "}, {"for": ["25%: a dangling bond on N, backed by two Si and one Al, with Al₀.₂₅Ga₀.₇₅N"], "about": "Plane-wave PAW DFT, with waves that fade out about a cutoff of 510 eV and end at 561, the one k-point (¼, ¼, ¼) and 0.01 eV of Gaussian smearing. A learned potential proposed each route, and r²SCAN and HSE06 each relaxed its ends and its elastic band, unless a member's note says otherwise. The other hybrids are single points on HSE06's path, and the other functionals on r²SCAN's. Each member has its own lowest route, so the partner atoms can differ, as well as what the series changes. A route has a start and an end. Each is this route's own local minimum, with the reactants or the products side by side, and their lowest form can lie well under it. A site alone was relaxed once from the clean stack's structure, with no search for lower forms. Against 10 measured activation energies of H₂'s reaction with dangling bonds and of the H's loss, with zero-point terms, HSE06 was 0.35 eV off on average (16% of their size). That missed our marks, but beat predicting no change between like cases. The others' mean misses were: HISS 0.36 eV (17%), r²SCAN 0.39 eV (18%). At the Si and Ge of a channel, its barriers counted from H₂ in the gas were on average 0.33 eV too low (21%), and its energies to free an H atom 0.48 eV too high (18%). Some of the measured barriers count from H₂ dissolved in the oxide, which could move that first error by 0.1 eV (6%) either way. Those are all in Si, SiGe, SiC or SiO₂, and no other material's, passivant's or step's energy was checked. For Si₃N₄ on the polar faces of Al₀.₂₅Ga₀.₇₅N, the HSE06 barrier for holes from Al₀.₂₅Ga₀.₇₅N into amorphous Si₃N₄, at its (0001) face, is 0.83 eV (19% of the latter layer's calculated gap) under one laboratory's measurement. For Si₃N₄ on the polar faces of Al₀.₂₅Ga₀.₇₅N, the HSE06 barrier for electrons from Al₀.₂₅Ga₀.₇₅N into amorphous Si₃N₄, at its (0001) face, is 0.70 eV (94%) over one laboratory's measurement. At the nitride's K centre (a dangling bond on Si with three N behind it), HSE06 had the neutral's spin on that Si, as measured, at 6 of 6 sites, and the measured negative U at 2 of 6 sites (with no value at 1). The mean of its two levels was 1.22 eV too low (27% of the gap). This is no independent check. "}], "members": [{"member": "0%: a dangling bond on N, backed by two Si and one Ga, with GaN", "note": "In HSE06 the step between the relaxed ends differs from its name, as H160–Si201 also forms. In HSE06 the end lies under 0.03 eV below the top, and so is hardly a minimum. In HSE06 the path from the end has to climb at least 0.48 eV out of a well past the top, which is more than its barrier. So no rate is given that way. In HSE06 the path passes a well of at least 0.48 eV, so it is more than one step, and only one of its tops was climbed. In r²SCAN the path from the end has to climb at least 1.03 eV out of a well past the top, which is more than its barrier. So no rate is given that way. In r²SCAN the path passes a well of at least 1.03 eV, so it is more than one step, and only one of its tops was climbed. The two paths differ in whether H160–Si201 changes, so some of the functionals' spread may come from that.", "HSE06": 5.26, "HISS": 5.92, "r²SCAN": 4.36}, {"member": "25%: a dangling bond on N, backed by two Si and one Al, with Al₀.₂₅Ga₀.₇₅N", "note": "In HSE06 and r²SCAN the program warned that an end may lie above its minimum, which would make the barrier from it too low. In HSE06 and r²SCAN the end lies under 0.03 eV below the top, and so is hardly a minimum. In HSE06 the path from the end has to climb at least 1.31 eV out of a well past the top, which is more than its barrier. So no rate is given that way. In HSE06 the path passes a well of at least 1.31 eV, so it is more than one step, and only one of its tops was climbed. In r²SCAN the path from the end has to climb at least 1.14 eV out of a well past the top, which is more than its barrier. So no rate is given that way. In r²SCAN the path passes a well of at least 1.14 eV, so it is more than one step, and only one of its tops was climbed.", "HSE06": 4.94, "HISS": 5.49, "r²SCAN": 4.17}], "agreement": {"margin": 0.05, "all methods": {"on_each_member's_sign": {"agree": 2, "disagree": 0}, "on_each_pair's_order": {"agree": 1, "disagree": 0}}, "HISS against HSE06": {"on_each_member's_sign": {"agree": 2, "disagree": 0}, "on_each_pair's_order": {"agree": 1, "disagree": 0}, "mean_difference": 0.605, "mean_absolute_difference_as_percent_of_the_mean_size": 11.9, "mean_absolute_difference_in_changes_between_members_as_percent_of_their_mean_size": 34.4}, "r²SCAN against HSE06": {"on_each_member's_sign": {"agree": 2, "disagree": 0}, "on_each_pair's_order": {"agree": 1, "disagree": 0}, "mean_difference": -0.835, "mean_absolute_difference_as_percent_of_the_mean_size": 16.4, "mean_absolute_difference_in_changes_between_members_as_percent_of_their_mean_size": 40.6}}}]}